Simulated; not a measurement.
{"formula": "Y2Pd3Ga4Al", "space_group": "P-4m2", "property": "Bader charges", "method": {"name": "r²SCAN, with Bader's analysis of the density", "program": "our DFT code", "known_error": "In our tests on over 100 crystals, our DFT code's and VASP's mean charges of an element differed by 0.01 e in the median, and by about 0.3 e at most, in perchlorates, where our DFT code's match a calculation with all the electrons."}, "notes": ["Sites are numbered by element in the order of the structure's list, and are given only where an element's atoms differ by 0.05 e or more.", "A Bader charge is not an oxidation state: in a salt it's usually smaller, and in an alloy it also counts how the atoms share the space.", "Our own script averages the atoms' charges, and gives any maximum of the density on a bond between two like atoms of a non-metal or metalloid to those atoms.", "Electrons between the atoms, as in an electride, count as an atom's unless the density has a maximum there."], "values": {"mean_charges_e": {"Y": 1.77, "Pd": -1.22, "Ga": -0.29, "Al": 1.27}, "charges_of_unlike_sites_e": {"Pd1": -1.11, "Pd2": -1.27, "Ga1": 0.22, "Ga2": 0.21, "Ga3": -0.79}, "mean_basin_volumes_Å3": {"Y": 16.1, "Pd": 22.7, "Ga": 18.1, "Al": 10.9}}, "structure": {"cell": {"a": 4.106, "c": 10.899}, "sites": [["Y", "2g", 0, 0.5, 0.2528], ["Pd", "1a", 0, 0, 0], ["Pd", "2g", 0, 0.5, 0.6339], ["Ga", "1c", 0.5, 0.5, 0.5], ["Ga", "1d", 0, 0, 0.5], ["Ga", "2g", 0, 0.5, 0.8583], ["Al", "1b", 0.5, 0.5, 0]], "relaxed_in": "r²SCAN", "starting_structure": "a calculated one from the Alexandria database"}, "ground_state": {"method": "r²SCAN", "program": "our DFT code", "energy_above_hull_meV_per_atom": 76, "magnetic_order": "none"}, "run_times": {"this_property": ["Our DFT code, r²SCAN single point with Bader charges (10 atoms, 486 k-points): 41 s on 4 vCPUs (AMD EPYC)."]}}